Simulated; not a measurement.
{"subject": "a clean grain boundary", "material": "Rh (fcc)", "boundary": "Σ3 (11 11 -1)/(115)[1-10] asymmetric tilt boundary", "method": "Plane-wave PAW DFT in our DFT code, at 0 K, without vibrations or spin–orbit coupling. The cell is a periodic bicrystal of 138 atoms, with two equivalent boundaries about 17 Å apart. r²SCAN relaxed its atoms (to 0.01 eV/Å, from a shaken start in place of the program's test for saddles) and its third vector, with the other two held at r²SCAN's bulk lattice. The boundary's energy is the bicrystal's excess over the perfect crystal, on the same k-points in the plane. The work of separation is the energy to part one boundary into two faces in the same repeat, so it has no plastic work and no larger reconstruction. The faces are as the cut leaves them, and may keep part of the boundary. r²SCAN relaxed the faces on a coarser mesh, and their energy is on the bicrystal's. The values in PBEsol and RPBE are single points on r²SCAN's structures, scaled evenly to each method's own bulk volume. The bicrystal's mesh has 64 k-points, a Gaussian smearing of 0.15 eV is extrapolated to none, and the smooth cutoff's middle is 450 eV in r²SCAN, 450 eV in PBEsol and 450 eV in RPBE. The search for lower electronic states was on for these energies.", "search": "Potentials only proposed the structures. 7,843 trials, many with annealing, varied the grains' slide and the boundary's number of atoms, in one coincidence cell alone. Most ran on the learned potential NEP89, and the learned potential PET-MAD ranked the best. The first two searches, which were independent, did not end on the same energy. r²SCAN relaxed 4 candidates, and this is the lowest that ended soundly, or the simplest within 0.003 J/m² plus 0.7% of it. The cut is the weakest that the potential found among 91 flat and wavy ones, with the two weakest compared in r²SCAN.", "lab_check": "This sort missed its lab check, of clean boundaries in metals. The median of three of our higher-energy boundaries stood for a polycrystal. The energies were measured hot, and ours are at 0 K. Works of separation are unchecked.", "our_tests": "These are of samples from all our crystals. Of 62 boundaries searched again, about three times as long and from other seeds, 4 fell by 3 to 5% in energy and no other by over 1%. In 30, grains 1.7 times as thick changed the energy by 1.3% on average (at most 6.5%), and the excess volume by 0.03 Å (10% of its mean). Relaxing 13 again, with no symmetry and the program's own tolerances and test for saddles, left 12 within 0.5%, while one grain of the other transformed. On six, VASP's r²SCAN was within 3% of our DFT code's in the work of separation, and in the energy within 4%, or 0.003 J/m² for a twin of 0.02.", "geometry": {"disorientation_deg": 60, "lower_grain's_directions": {"x": "[1-10]", "y": "[-1 -1 -22]"}, "r²SCAN_lattice_constants_A": [3.801, 3.801, 3.801], "in_series": ["the misorientation of the (111) twin, on other planes through [1-10], at 38.9° (the plane's inclination to (111))"]}, "boundary_energy_J_m2": {"r²SCAN": 0.948, "PBEsol": 1.028, "RPBE": 0.842}, "work_of_separation_J_m2": {"r²SCAN": 4.64, "PBEsol": 5.08, "RPBE": 3.75}, "agreement": "The methods agree on the sign of the boundary's energy, and span 20% of r²SCAN's value. The methods agree on the sign of the work of separation, and span 29% of r²SCAN's value.", "r²SCAN_plain_faces": {"about": "r²SCAN relaxed the perfect crystal's slab, 14 Å thick or more and in its smallest repeat, at the flat cut on this plane that the potential found weakest. Where the grains' planes differ, it's the mean of their two slabs. The work to those faces is the work of that cleaving less the boundary's energy.", "work_of_cleaving_the_perfect_crystal_J_m2": 5.33, "work_of_separation_to_those_faces_J_m2": 4.38}, "r²SCAN_form": {"about": "A bond joins atoms within 3.24 Å. An atom is disturbed if its nearest shells, of twelve or more atoms, lie, as a root mean square, over a tenth of the shortest bond from their places in either grain. A hole's radius is the distance from its middle to the nearest nucleus. Counts are for one boundary.", "excess_volume_A3_per_A2": 0.18, "repeat_in_coincidence_cells": 1, "repeat's_area_A2": 56.3, "the_boundary's_plane_is": "no mirror or glide plane", "disturbed_atoms_per_nm2": 32.0, "net_bonds_missing_per_nm2": 12.4, "bonds_cut_in_separation_per_nm2": 55.1, "shortest_distances_A": {"bicrystal": {"Rh–Rh": 2.54}, "bulk": {"Rh–Rh": 2.69}}, "roomiest_hole's_radius_A": {"bicrystal": 2.1, "bulk": 1.9}}, "r²SCAN_sites": {"about": "The 12 most disturbed of the boundary's unlike sites, and then the bulk's.", "columns": ["element", "height_over_the_boundary_A", "in_each_repeat", "bonds", "shortest_bond_A", "mean_bond_A", "voronoi_volume_A3", "bader_charge_e"], "rows": [["Rh", -0.19, 1, 11, 2.54, 2.7, 14.5, -0.01], ["Rh", -1.61, 1, 11, 2.59, 2.73, 15.0, -0.01], ["Rh", 3.18, 1, 12, 2.64, 2.67, 13.5, -0.03], ["Rh", 1.7, 1, 12, 2.65, 2.68, 13.6, -0.01], ["Rh", 0.21, 1, 12, 2.65, 2.68, 13.6, -0.01], ["Rh", 3.56, 1, 11, 2.65, 2.71, 14.9, 0.0], ["Rh", -1.27, 1, 12, 2.65, 2.68, 13.6, -0.01], ["Rh", -2.74, 1, 12, 2.64, 2.68, 13.5, -0.02], ["Rh", -4.19, 1, 11, 2.59, 2.64, 13.6, -0.03], ["Rh", 4.63, 1, 11, 2.56, 2.65, 13.8, 0.0], ["Rh", -2.87, 1, 11, 2.59, 2.7, 14.5, 0.0], ["Rh", 2.08, 1, 11, 2.56, 2.66, 13.9, 0.0], ["Rh", "bulk", null, 12, 2.69, 2.69, 13.7, 0.0]]}, "r²SCAN_other_forms": [{"repeat_in_coincidence_cells": 1, "boundary_energy_J_m2": 0.968, "excess_volume_A3_per_A2": 0.19}, {"repeat_in_coincidence_cells": 1, "boundary_energy_J_m2": 0.974, "excess_volume_A3_per_A2": 0.2}], "r²SCAN_structure": {"about": "The relaxed bicrystal, in Cartesian Å. One boundary lies at z = 17.00, and the other at about -1.", "cell": [[2.687, 0.0, 0.0], [1.344, 20.947, 0.0], [0.0, 7.214, 33.995]], "atoms": ["Rh 2.02 11.09 0.13", "Rh 2.02 14.90 0.47", "Rh 2.02 0.99 0.81", "Rh 0.67 5.30 0.96", "Rh 0.67 9.05 1.27", "Rh 3.36 19.41 1.41", "Rh 3.36 12.86 1.62", "Rh 3.36 16.67 1.94", "Rh 2.02 3.25 2.07", "Rh 2.02 7.07 2.46", "Rh 2.02 10.85 2.78", "Rh 2.02 14.64 3.11", "Rh 0.67 1.16 3.22", "Rh 2.02 18.42 3.39", "Rh 0.67 5.02 3.60", "Rh 0.67 8.86 3.95", "Rh 3.36 12.65 4.27", "Rh 3.36 16.42 4.57", "Rh 3.36 20.26 4.67", "Rh 2.02 2.99 4.77", "Rh 2.02 6.83 5.11", "Rh 2.02 10.66 5.45", "Rh 2.02 14.45 5.76", "Rh 2.02 18.26 5.99", "Rh 2.02 22.03 6.10", "Rh 0.67 4.81 6.27", "Rh 0.67 8.65 6.60", "Rh 3.36 12.47 6.94", "Rh 3.36 16.27 7.22", "Rh 3.36 20.05 7.39", "Rh 2.02 2.88 7.53", "Rh 2.02 6.64 7.76", "Rh 2.02 10.47 8.10", "Rh 2.02 14.31 8.43", "Rh 2.02 18.07 8.66", "Rh 2.02 21.84 8.81", "Rh 0.67 4.68 8.97", "Rh 0.67 8.47 9.25", "Rh 0.67 12.30 9.59", "Rh 3.36 16.14 9.93", "Rh 3.36 19.86 10.10", "Rh 2.02 2.69 10.21", "Rh 2.02 6.49 10.44", "Rh 2.02 10.29 10.75", "Rh 2.02 14.12 11.09", "Rh 2.02 17.95 11.43", "Rh 2.02 21.63 11.52", "Rh 0.67 4.52 11.62", "Rh 0.67 8.30 11.92", "Rh 0.67 12.09 12.24", "Rh 3.36 15.92 12.60", "Rh 3.36 23.47 12.80", "Rh 3.36 19.79 12.97", "Rh 2.02 6.30 13.09", "Rh 2.02 10.09 13.42", "Rh 2.02 13.87 13.74", "Rh 2.02 17.70 14.13", "Rh 0.67 4.28 14.26", "Rh 0.67 8.08 14.58", "Rh 2.02 22.49 14.79", "Rh 0.67 11.89 14.92", "Rh 3.36 15.65 15.24", "Rh 2.02 19.96 15.39", "Rh 2.02 6.05 15.73", "Rh 2.02 9.86 16.07", "Rh 3.36 24.29 16.34", "Rh 2.02 13.68 16.45", "Rh 2.02 17.26 16.81", "Rh 3.36 21.72 16.95", "Rh 0.67 7.79 17.21", "Rh 0.67 11.63 17.56", "Rh 3.36 19.25 17.65", "Rh 0.67 5.12 17.83", "Rh 3.36 15.43 18.14", "Rh 2.02 23.48 18.50", "Rh 2.02 9.54 18.69", "Rh 2.02 13.36 19.08", "Rh 2.02 20.92 19.20", "Rh 2.02 6.90 19.34", "Rh 2.02 18.14 19.69", "Rh 2.02 4.32 20.01", "Rh 0.67 11.29 20.17", "Rh 2.02 15.57 20.55", "Rh 3.36 22.68 20.68", "Rh 0.67 8.67 20.84", "Rh 3.36 19.99 21.29", "Rh 0.67 6.10 21.51", "Rh 2.02 13.04 21.62", "Rh 3.36 17.42 21.96", "Rh 2.02 24.46 22.19", "Rh 2.02 10.44 22.32", "Rh 2.02 21.82 22.81", "Rh 0.67 14.89 22.85", "Rh 2.02 7.88 23.01", "Rh 2.02 19.23 23.48", "Rh 2.02 5.30 23.69", "Rh 0.67 12.25 23.76", "Rh 2.02 16.69 24.25", "Rh 3.36 23.64 24.33", "Rh 0.67 9.67 24.49", "Rh 3.36 21.05 24.99", "Rh 2.02 14.08 25.10", "Rh 0.67 7.11 25.20", "Rh 3.36 18.49 25.70", "Rh 2.02 25.47 25.86", "Rh 2.02 11.47 25.94", "Rh 0.67 15.91 26.44", "Rh 2.02 22.86 26.50", "Rh 2.02 8.93 26.71", "Rh 2.02 20.28 27.18", "Rh 0.67 13.27 27.35", "Rh 2.02 6.34 27.38", "Rh 2.02 17.72 27.87", "Rh 3.36 24.65 28.01", "Rh 0.67 10.74 28.23", "Rh 2.02 15.12 28.57", "Rh 3.36 22.07 28.69", "Rh 0.67 8.17 28.91", "Rh 3.36 19.49 29.36", "Rh 2.02 26.43 29.51", "Rh 2.02 12.59 29.64", "Rh 3.36 16.87 30.02", "Rh 2.02 23.84 30.18", "Rh 2.02 10.03 30.51", "Rh 2.02 21.26 30.86", "Rh 2.02 7.24 31.00", "Rh 2.02 14.80 31.11", "Rh 2.02 18.62 31.50", "Rh 3.36 25.62 31.69", "Rh 0.67 12.73 32.05", "Rh 3.36 23.04 32.36", "Rh 0.67 8.91 32.54", "Rh 0.67 16.54 32.63", "Rh 3.36 20.37 32.98", "Rh 2.02 27.39 33.24", "Rh 2.02 10.90 33.38", "Rh 2.02 14.48 33.74", "Rh 2.02 24.82 33.86"]}, "notes_on_the_results": {"doubts": ["In r²SCAN the cleaved cell is spin-polarised."]}, "run_times": ["search for the boundary's low forms, on the learned potential NEP89 (in LAMMPS) and the learned potential PET-MAD, 4 runs: 1,402 to 1,929 s each on 16 vCPUs (AMD EPYC).", "r²SCAN relaxation of the bulk, in our DFT code (1 atoms): 15 s on 16 vCPUs (AMD EPYC).", "r²SCAN relaxation of one form of the boundary, with single points of it and of the perfect crystal, in our DFT code, 4 runs (136 to 141 atoms): 320 to 633 s each on 32 vCPUs (AMD EPYC).", "r²SCAN single points of the bicrystal and the perfect crystal, in our DFT code (138 atoms): 3,830 s on 32 vCPUs (AMD EPYC).", "search for the weakest cut, on the learned potential PET-MAD (138 atoms): 94 s on 16 vCPUs (Intel Xeon).", "r²SCAN relaxation and single point of the cleaved cell, in our DFT code, 2 runs (58 to 138 atoms): 213 to 962 s each on one H100.", "r²SCAN relaxation and single point of the cleaved cell, in our DFT code (138 atoms): 18,520 s on 32 vCPUs (AMD EPYC).", "PBEsol relaxation of the bulk, in our DFT code (1 atoms): 12 s on 16 vCPUs (AMD EPYC).", "PBEsol single points of the bicrystal and the perfect crystal, in our DFT code (138 atoms): 151 s on one H100.", "PBEsol single point of the cleaved cell, in our DFT code (138 atoms): 78 s on one H100.", "RPBE relaxation of the bulk, in our DFT code (1 atoms): 13 s on 16 vCPUs (AMD EPYC).", "RPBE single points of the bicrystal and the perfect crystal, in our DFT code (138 atoms): 128 s on one H100.", "RPBE single point of the cleaved cell, in our DFT code (138 atoms): 115 s on one H100.", "r²SCAN single points of the bicrystal and the perfect crystal, in our DFT code, 2 runs (136 to 141 atoms): 278 to 324 s each on one H100.", "search for the perfect crystal's weakest flat cut, on the learned potential PET-MAD (58 atoms): 34 s on 8 vCPUs (AMD EPYC).", "r²SCAN relaxation and single point of the cleaved cell, in our DFT code (20 atoms): 528 s on 8 vCPUs (AMD EPYC)."]}